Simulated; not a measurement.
{"formula": "AgPuH2Br8", "space_group": "P-1", "property": "magnetic ground state among collinear orders", "method": {"name": "r²SCAN+rVV10", "program": "dft", "known_error": "On compounds of Ce, Yb and the actinides in our tests, it told rightly whether a magnet has a net moment or is an antiferromagnet in 29 of 41, and gave moments to 30 of 43 that have no magnetic order."}, "notes": ["The moments are spins alone, and a site's is that within a sphere whose radius is about 0.4 of its atom's shortest bond.", "A label such as Br1 counts that element's sites, in the structure's order.", "The values with spin–orbit coupling rest on a further run, with no atom moved and the spins started along c. All the others leave it out. A small change in an actinide's spin doesn't show that the coupling matters little.", "A partly filled 5f shell has several states in r²SCAN, and a calculation can end in one that is up to 0.1 eV per atom above the lowest, with another gap and another ranking of the magnetic orders.", "The moments on plutonium are the spins alone, without the orbital moment, which opposes the spin and is usually as large or larger. The real moments on plutonium, and their order, may be quite different, or they may vanish. With five 5f electrons plutonium's real moment is about 1 μB at most, and with six it is zero, so a larger spin here doesn't mean a larger real moment.", "r²SCAN puts the filled 5f levels of plutonium too high and the empty ones too low, so the real gap may be much wider than r²SCAN's, as it was by 1.5 to 2 eV in our tests of three dioxides."], "caution": "Some of these results are doubtful; see the notes after them.", "values": {"magnetic_order": "ferrimagnetic", "kind_of_order_is_decided_in_this_method": false, "net_moment_μB_per_formula_unit": 3.0, "magnetisation_T": 0.1, "site_moments_μB": {"Ag": -0.27, "Pu": 4.01, "Br1": -0.16, "Br2": -0.16, "Br3": -0.07}, "with_spin_orbit": {"sizes_of_spin_moments_μB": {"Ag": 0.27, "Pu": 3.8, "Br": {"from": 0.0, "to": 0.15}}, "net_spin_moment_μB_per_formula_unit": 2.89}, "without_it_on_the_same_k_points": {"sizes_of_spin_moments_μB": {"Ag": 0.27, "Pu": 4.01, "Br": {"from": 0.0, "to": 0.16}}, "net_spin_moment_μB_per_formula_unit": 3.0}, "list_of_orders": [{"order": "spins opposed in none of the Pu–Pu pairs at 6.46 Å, all at 6.97 Å and none at 7.46 Å", "energy_meV_per_magnetic_atom": -0.6}, {"order": "parallel spins on Pu with Ag opposed", "energy_meV_per_magnetic_atom": 0}, {"order": "spins opposed in all of the Pu–Pu pairs at 6.46 Å, all at 6.97 Å and none at 7.46 Å", "energy_meV_per_magnetic_atom": 0.1}, {"order": "spins opposed in all of the Pu–Pu pairs at 6.46 Å, none at 6.97 Å and none at 7.46 Å", "energy_meV_per_magnetic_atom": 0.2}]}, "structure": {"cell": {"a": 6.457, "b": 7.464, "c": 6.972, "alpha": 90.08, "beta": 88.66, "gamma": 90.02}, "sites": [["Ag", "1a", 0, 0, 0], ["Pu", "1c", 0, 0.5, 0], ["H", "2i", 0.2592, 0.19, 0.3501], ["Br", "2i", 0.2538, 0.2419, 0.8374], ["Br", "2i", 0.2502, 0.7574, 0.8328], ["Br", "2i", 0.2492, 0.5026, 0.3114], ["Br", "2i", 0.2592, 0.9956, 0.3479]], "relaxed_in": "r²SCAN+rVV10", "starting_structure": "a calculated one from the Alexandria database"}, "ground_state": {"method": "r²SCAN+rVV10", "program": "dft", "energy_above_hull_meV_per_atom": 20}, "notes_on_the_results": {"notes": ["By their coarse meshes of k-points, the list's energies can be several meV off.", "The magnetic order is undecided, since the lowest states are too close to rank with confidence. One of them has opposed spins and no net moment, and the values are for another.", "No state is clearly lower than this one, of those found from 13 collinear starts. The list's distances and energies, per Pu, are from rougher runs with fewer k-points, on the structure relaxed from parallel spins. With the full k-points, and relaxed only where that promised a gain, the best other state lies 0.1 meV per Pu lower. That is so slight that the state that parallel spins led to is shown by convention. The gap depends on the order: in r²SCAN+rVV10 and on the same k-points, another state, with opposed spins and no net moment, has a gap that is 0.09 eV wider. The list leaves out further states, from +72 up."]}}